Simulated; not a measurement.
{"defect": "interstitial H", "place": "0.2 Å into the orthorhombic Hf₀.₅Zr₀.₅O₂ from interface 2, orthorhombic Hf₀.₅Zr₀.₅O₂(100) over amorphous Al₂O₃", "stack": "orthorhombic Hf₀.₅Zr₀.₅O₂(100) on amorphous Al₂O₃", "series": ["interstitial H in a stack of orthorhombic Hf₀.₅Zr₀.₅O₂(100) on amorphous Al₂O₃, by its depth at interface 2, orthorhombic Hf₀.₅Zr₀.₅O₂(100) over amorphous Al₂O₃"], "model": "The clean cell has 285 atoms and is 11.3 × 11.3 Å in the plane. It repeats 13 Å of orthorhombic Hf₀.₅Zr₀.₅O₂ and 11 Å of amorphous Al₂O₃, with no vacuum. The periodic stack has 13 Å of orthorhombic Hf₀.₅Zr₀.₅O₂(100), at its own lattice, and 11 Å of amorphous Al₂O₃, with two abrupt interfaces and no hydrogen. The crystal's longest axis is normal to the interfaces, so it is polarised along them, and not across them. The glass was melted and quenched between the crystal's faces, with springs to keep the crystal whole, on the learned potential NEP89, and then annealed on the learned potential PET-MAD, while a restraint kept the layers from polarising along the normal. This one was chosen from 8 that r²SCAN relaxed, by their energies, gaps, built-in fields and odd coordinations. It was made with Hf, of which Zr then replaced half, in an ordered pattern. r²SCAN aged it by keeping whichever of 322 local disturbances lowered it, and relaxed its atoms and its period. The disorder of so small a cell leaves a built-in field of about 0.3 V/nm in the orthorhombic Hf₀.₅Zr₀.₅O₂, in r²SCAN. It is one model of many possible local structures.", "method": "Plane-wave PAW DFT in our DFT code, with waves that fade out about a cutoff of 510 eV and end at 561, the one k-point (¼, ¼, ¼) and 0.01 eV of Gaussian smearing. The meta-GGA r²SCAN and the screened hybrid HSE06 each relaxed all the atoms, at a fixed lattice. The learned potential PET-MAD, which knows no charge, relaxed 70 starts near this site and proposed 32 forms. Rough neutral single points, and then the relaxed states' orbitals, suggested which charges could be stable with the Fermi level between about 0.0 and 5.9 eV on HSE06's scale below. No charge past ±4 was tried, nor past ±2 in a cell that differs from the clean one only by an O atom or an added H. r²SCAN relaxed the likeliest forms, and some that were built by rule, with the charge +1, 0, −1 or −2. In each charge that it held, it also relaxed any new form among the lowest two that another learned potential found from those forms and 32 or more distortions. That search had two rounds, whose starts and forms are counted together, repeats included. The second had more and other distortions, and handed up to twice as many forms to r²SCAN. HSE06 relaxed the lowest of them and further starts, with the charge +1, 0 or −1. Each charge's lowest state was then solved again, in every functional, with a free spin and a search for lower electronic states. A charge counts only if it stays at the defect. Its periodic images are removed by this study's own solution of Komsa and Pasquarello's model, with a Gaussian charge and a fitted dipole between layers of calculated permittivity, lined up at the far atoms. As a check, HSE06 relaxed each state again in a cell of twice the area, without that search. A layer's band edges are calculated apart, in the same functional on a k-mesh, and lined up by the potential at its inner atoms. They are the bulk material's, and lack a thin layer's confinement, though a monolayer's are those of the lone sheet. A crystal's have r²SCAN's shift from spin–orbit coupling, which nothing else has, and a glass's lie in the tails of its bands. No energy has vibrations or temperature.", "known_errors": "Against 10 measured levels of dangling bonds at Si and SiC under SiO₂, HSE06 was 0.58 eV off on average (28% of the gap). That failed our check, as it did no better between like cases than predicting no change. On Si its +1/0 levels were on average 0.31 eV too low (28%), and its 0/−1 levels 0.13 eV too high (12%). On SiC those of a C adatom over a second-layer C, which may not be the measured centre, were 2.01 eV too high (62%). Against 46 measured levels of main-group defects in bulk crystals, placed in the middle of such stacks' channels, HSE06 gave a value for 43, and was 0.13 eV off on average (7% of the gap). That missed our marks, but beat predicting no change between like cases. Against 24 measured levels of transition metals placed likewise, HSE06 was 0.18 eV off on average (13% of the gap). That passed our check. Against 9 measured levels in insulators, which are less surely assigned, HSE06 gave a value for 7, and was 0.54 eV off on average (8% of the insulator's calculated gap), mostly too low. That missed our marks, but beat predicting no change between like cases. Against 36 measured valence offsets at insulators, HSE06 was 0.73 eV off on average (36% of their size), mostly too low. That missed our marks, but beat predicting no change between like cases. HSE06's isotropic hyperfine couplings were a median of 22% from 9 measured ones. That missed our marks, but beat predicting no change between like cases. A 4×4 k-mesh moved r²SCAN's formation energies of seven defects by up to 0.03 eV (about 1%) in a stack on Si that is 12 Å wide, and a Si vacancy's by 0.18 eV (about 5%) in one of 11 Å. The search for forms had one round unless the method says two, and it can miss a lower one, above all in a glass. After one round, a harder search put some charge over 0.1 eV lower in r²SCAN in 18 of 70 random defects, by 0.55 eV on average (19% of those formation energies) and up to 1.3. After two, a third round did so in 8 of 50 others, by 0.47 eV on average (23% of those formation energies) and up to 1.0. A state with fewer than two unpaired electrons had our DFT code's light search for lower electronic states, and its standard one lowered none of 180 such states. In 139 defects, VASP's r²SCAN levels on the same structures differed by 0.02 eV on average (0.8% of the first layer's HSE06 gap).", "notes": ["In HSE06's charge 0 the H is no atom or hydride, but still a proton on an anion, and each electron beyond charge +1 lies on the stack's own atoms beside it.", "In charge −1 it lies 1.6 Å into the amorphous Al₂O₃ from interface 2, orthorhombic Hf₀.₅Zr₀.₅O₂(100) over amorphous Al₂O₃.", "In HSE06 the valence band of amorphous Al₂O₃ reaches into the gap of orthorhombic Hf₀.₅Zr₀.₅O₂, to 0.48 eV, so a level or a Fermi level under that lies in that band."], "conventions": "Edges, levels and orbitals count from each functional's own valence edge of orthorhombic Hf₀.₅Zr₀.₅O₂, where that layer comes nearest to the defect. A formation energy has the Fermi level there, and exchanges atoms with H₂ molecules. Atoms keep their numbers in the clean stack. The near atoms' places count from the defect's centre, with z across the layers. Each is at its periodic image nearest that, so a bond may cross the cell's edge. An IAO charge is an atom's charge in our DFT code's intrinsic atomic orbitals. A distortion includes any shift of whole layers against each other, which so small a cell can exaggerate.", "band_edges_eV": {"HSE06": {"orthorhombic Hf₀.₅Zr₀.₅O₂": {"valence": 0.0, "conduction": 5.57}, "amorphous Al₂O₃": {"valence": 0.48, "conduction": 5.92}}, "HISS": {"orthorhombic Hf₀.₅Zr₀.₅O₂": {"valence": 0.0, "conduction": 6.44}, "amorphous Al₂O₃": {"valence": 0.48, "conduction": 6.98}}, "TASK": {"orthorhombic Hf₀.₅Zr₀.₅O₂": {"valence": 0.0, "conduction": 5.2}, "amorphous Al₂O₃": {"valence": 0.57, "conduction": 6.68}}, "r²SCAN": {"orthorhombic Hf₀.₅Zr₀.₅O₂": {"valence": 0.0, "conduction": 4.45}, "amorphous Al₂O₃": {"valence": 0.55, "conduction": 4.92}}, "G₀W₀ from HSE06, in the bulk crystal, on HSE06's scale, with no like correction to the defect's levels": {"known_error": "G₀W₀'s edges aren't shown to be better than the hybrids'. It has no vertex terms or vibrations, its gap of Si is 1.41 eV, or 26% over the 1.12 measured at room temperature, and a start from r²SCAN made seven crystals' gaps 6 to 15% narrower.", "orthorhombic Hf₀.₅Zr₀.₅O₂": {"valence": -0.77, "conduction": 5.62}}}, "lowest held charges as the Fermi level rises through the gap of orthorhombic Hf₀.₅Zr₀.₅O₂": {"HSE06": ["+1", "−1"], "HISS": ["+1", "−1"], "TASK": ["+1", "−1"], "r²SCAN": ["+1", "−1"]}, "charge_transition_levels": [{"charges": "+1/0", "eV": {"HSE06": 5.05, "HISS": 5.71, "TASK": 4.72, "r²SCAN": 4.2}, "against orthorhombic Hf₀.₅Zr₀.₅O₂": {"in the gap": ["HSE06", "HISS", "TASK", "r²SCAN"]}, "in_HSE06": {"both_charges_can_be_the_lowest": false, "mass_weighted_distortion_angstrom_root_u": 8.9, "note": "The two charges differ in their bonds, so the distortion and any relaxation energy include that rebonding, which may have a barrier.", "from the edges of orthorhombic Hf₀.₅Zr₀.₅O₂, eV": {"over_valence": 5.05, "under_conduction": 0.52}, "from the edges of amorphous Al₂O₃, eV": {"over_valence": 4.57, "under_conduction": 0.87}, "at the fixed atoms of charge 0": {"vertical_level_eV": 3.34, "relaxation_energy_eV": 1.71}, "eV in a cell of twice the area": 4.98}}, {"charges": "+1/−1", "eV": {"HSE06": 3.77, "HISS": 4.44, "TASK": 3.11, "r²SCAN": 2.93}, "against orthorhombic Hf₀.₅Zr₀.₅O₂": {"in the gap": ["HSE06", "HISS", "TASK", "r²SCAN"]}, "in_HSE06": {"both_charges_can_be_the_lowest": true, "mass_weighted_distortion_angstrom_root_u": 10.2, "note": "The two charges differ in their bonds, so the distortion and any relaxation energy include that rebonding, which may have a barrier.", "from the edges of orthorhombic Hf₀.₅Zr₀.₅O₂, eV": {"over_valence": 3.77, "under_conduction": 1.79}, "from the edges of amorphous Al₂O₃, eV": {"over_valence": 3.29, "under_conduction": 2.14}, "eV in a cell of twice the area": 3.76}}, {"charges": "0/−1", "eV": {"HSE06": 2.5, "HISS": 3.17, "TASK": 1.49, "r²SCAN": 1.66}, "against orthorhombic Hf₀.₅Zr₀.₅O₂": {"in the gap": ["HSE06", "HISS", "TASK", "r²SCAN"]}, "in_HSE06": {"both_charges_can_be_the_lowest": false, "mass_weighted_distortion_angstrom_root_u": 11.0, "note": "The two charges differ in their bonds, so the distortion and any relaxation energy include that rebonding, which may have a barrier.", "from the edges of orthorhombic Hf₀.₅Zr₀.₅O₂, eV": {"over_valence": 2.5, "under_conduction": 3.07}, "from the edges of amorphous Al₂O₃, eV": {"over_valence": 2.02, "under_conduction": 3.42}, "at the fixed atoms of charge −1": {"vertical_level_eV": 0.53, "relaxation_energy_eV": 1.97}, "eV in a cell of twice the area": 2.55}}], "U = E(q+1) + E(q−1) − 2E(q), in eV, by q": {"0": {"HSE06": -2.55, "HISS": -2.53, "TASK": -3.23, "r²SCAN": -2.54}}, "charge_states": [{"charge": "+1", "formation_energy_eV": {"HSE06": -2.94, "HISS": -3.59, "r²SCAN": -2.11}, "in_HSE06": {"net_spin_moment_mu_B": 0, "atoms": [{"atom": "H286", "bonds_angstrom": {"O132": 0.991}, "iao_charge": 0.36}, {"atom": "O132", "bonds_angstrom": {"H286": 0.991, "Al166": 1.848, "Hf7": 2.075}, "bond_angles_degrees": [99.3, 107.5, 150.1], "iao_charge": -0.77, "iao_charge_in_the_clean_stack": -0.83}, {"atom": "Al199", "bonds_angstrom": {"O246": 1.703, "O279": 1.75, "O259": 1.762, "O272": 1.774}, "bond_angles_degrees": [93.9, 101.4, 108.0, 108.4, 113.6, 131.8], "iao_charge": 1.32, "iao_charge_in_the_clean_stack": 1.28}, {"atom": "Al203", "bonds_angstrom": {"O210": 1.746, "O221": 1.782, "O134": 1.791, "O272": 1.803}, "bond_angles_degrees": [87.4, 87.7, 105.8, 120.5, 120.6, 131.9], "iao_charge": 1.34, "iao_charge_in_the_clean_stack": 1.31}, {"atom": "O246", "bonds_angstrom": {"Al199": 1.703, "Hf7": 2.112, "Zr3": 2.172}, "bond_angles_degrees": [110.3, 119.3, 129.0], "iao_charge": -0.84, "iao_charge_in_the_clean_stack": -0.85}], "new_bonds_angstrom": {"O132–H286": 0.99}, "broken_bonds_angstrom": {"O132–Al199": 2.87, "Al203–O246": 2.95}, "largest_move_of_a_host_atom_angstrom": {"within 5 Å": 0.71, "beyond": 0.35}, "included_correction_for_periodic_images_eV": 0.05, "near_atoms_angstrom": {"O132": [0.94, -0.41, 0.21], "H286": [1.07, 0.34, 0.84], "O148": [0.16, 1.52, -1.22], "Al166": [1.72, 0.33, -1.29], "Zr2": [-0.87, 1.97, 0.78], "O246": [-1.22, -1.95, -0.06], "Al199": [-0.89, -1.54, -1.68], "Hf7": [0.38, -2.08, 1.31], "O124": [0.96, 1.67, 1.67], "O279": [0.46, -0.72, -2.44], "Al176": [-0.99, 1.08, -2.5], "O91": [-0.08, -0.72, 2.86], "O259": [-2.07, -0.34, -2.2], "O142": [-2.7, 1.52, -0.17], "O135": [3.03, 0.9, 0.17], "O117": [-2.12, 1.01, 2.24], "O116": [2.35, -1.35, 2.31], "O272": [-1.09, -3.12, -2.48], "Zr3": [-3.02, -2.78, 0.81], "Al203": [-1.21, -4.57, -1.42], "O134": [-2.44, -4.64, -0.11], "O221": [-0.07, -5.31, -0.27], "O210": [-0.9, 5.4, -2.46]}}, "change of HSE06's formation energy in a cell of twice the area, eV": 0.0, "higher_forms_without_the_electronic_search": {"HSE06": [{"eV_higher": 0.08, "net_spin_moment_mu_B": 0, "new_bonds_angstrom": {"Zr5–O132": 2.8, "O132–H286": 0.99, "Al174–O279": 1.91, "Al177–O267": 2.27}, "broken_bonds_angstrom": {"Zr2–O132": 3.27, "O132–Al199": 3.24, "Al156–O276": 2.4, "Al166–O279": 3.24, "Al176–O279": 2.84, "Al203–O246": 3.2}}], "r²SCAN": [{"eV_higher": 0.05, "net_spin_moment_mu_B": 0, "new_bonds_angstrom": {"Zr5–O132": 2.76, "O132–H286": 1.0, "Al174–O279": 1.91, "Al177–O267": 2.22}, "broken_bonds_angstrom": {"Zr2–O132": 3.28, "O132–Al199": 3.25, "Al156–O276": 2.42, "Al166–O279": 3.24, "Al176–O279": 2.84, "Al203–O246": 3.28}}, {"eV_higher": 0.37, "net_spin_moment_mu_B": 0, "new_bonds_angstrom": {"O132–H286": 0.98, "Al174–O279": 1.92}, "broken_bonds_angstrom": {"Zr2–O148": 2.96, "O132–Al166": 3.04, "O132–Al199": 3.07, "Al156–O276": 2.51, "Al166–O279": 3.43, "Al176–O279": 2.81, "Al203–O246": 2.65}}, {"eV_higher": 0.51, "net_spin_moment_mu_B": 0, "new_bonds_angstrom": {"O147–Al199": 1.86, "Al174–O279": 1.95, "Al177–O267": 2.21, "O259–H286": 1.02}, "broken_bonds_angstrom": {"Zr2–O132": 3.21, "Al156–O276": 2.37, "Al166–O279": 3.02, "Al176–O279": 2.7, "Al199–O259": 2.89, "Al203–O246": 3.21}}, {"eV_higher": 0.56, "net_spin_moment_mu_B": 0, "new_bonds_angstrom": {"O144–H286": 0.98}, "broken_bonds_angstrom": {"Hf7–O246": 3.02, "O132–Al166": 2.94}}, {"eV_higher": 0.6, "net_spin_moment_mu_B": 0, "new_bonds_angstrom": {"O246–H286": 0.99}, "broken_bonds_angstrom": {"Al203–O246": 3.04}}]}}, {"charge": "0", "formation_energy_eV": {"HSE06": 2.11, "HISS": 2.11, "r²SCAN": 2.09}, "in_HSE06": {"net_spin_moment_mu_B": 1, "atoms": [{"atom": "H286", "bonds_angstrom": {"O132": 1.022, "Zr2": 2.332}, "bond_angles_degrees": [167.2], "iao_charge": 0.26}, {"atom": "Zr2", "bonds_angstrom": {"O280": 2.027, "O124": 2.099, "O117": 2.107, "O142": 2.115, "O109": 2.214, "H286": 2.332}, "iao_charge": 1.4, "iao_charge_in_the_clean_stack": 1.73}, {"atom": "O132", "bonds_angstrom": {"H286": 1.022, "Al166": 1.937, "Al199": 2.046, "Hf7": 2.21}, "bond_angles_degrees": [91.7, 93.6, 97.5, 98.9, 115.8, 146.8], "iao_charge": -0.74, "iao_charge_in_the_clean_stack": -0.83}, {"atom": "O148", "bonds_angstrom": {"Al176": 1.729, "Al166": 1.797}, "bond_angles_degrees": [129.1], "iao_charge": -0.92, "iao_charge_in_the_clean_stack": -0.87}, {"atom": "Al156", "bonds_angstrom": {"O249": 1.804, "O208": 1.838, "O252": 1.936, "O147": 1.944, "O136": 2.028}, "iao_charge": 1.25, "iao_charge_in_the_clean_stack": 1.23}, {"atom": "O276", "bonds_angstrom": {"Al164": 1.794, "Al166": 1.859, "Al168": 1.886}, "bond_angles_degrees": [107.6, 115.1, 115.9], "iao_charge": -0.88, "iao_charge_in_the_clean_stack": -0.88}, {"atom": "Al166", "bonds_angstrom": {"O148": 1.797, "O135": 1.842, "O276": 1.859, "O275": 1.911, "O132": 1.937}, "iao_charge": 1.27, "iao_charge_in_the_clean_stack": 1.24}, {"atom": "O279", "bonds_angstrom": {"Al168": 1.732, "Al199": 1.748, "Al174": 1.882}, "bond_angles_degrees": [96.4, 100.3, 135.6], "iao_charge": -0.91, "iao_charge_in_the_clean_stack": -0.88}], "new_bonds_angstrom": {"Zr2–H286": 2.33, "O132–H286": 1.02, "Al174–O279": 1.88}, "broken_bonds_angstrom": {"Zr2–O132": 3.34, "Zr2–O148": 2.87, "Al156–O276": 2.38, "Al166–O279": 3.12, "Al176–O279": 2.82, "Al203–O246": 2.91}, "largest_move_of_a_host_atom_angstrom": {"within 5 Å": 1.07, "beyond": 0.44}, "hirshfeld_spins": {"Zr2": 0.53, "H286": 0.11, "O132": 0.1}, "hyperfine_couplings_MHz": [{"atom": "Zr2", "isotope": "Zr-91", "isotropic": -237.7, "principal_values": [-281.5, -225.1, -206.4]}, {"atom": "O132", "isotope": "O-17", "isotropic": -91.8, "principal_values": [-126.4, -74.6, -74.5]}, {"atom": "H286", "isotope": "H-1", "isotropic": 20.7, "principal_values": [-10.1, -9.4, 81.5]}, {"atom": "O109", "isotope": "O-17", "isotropic": -23.1, "principal_values": [-29.1, -20.2, -20.1]}], "localised_orbitals": [{"eV": 3.84, "spin": "up", "filling": 1.0, "share_on_the_near_atoms": 0.87, "largest_shares": {"Zr2": 0.36, "H286": 0.29, "O132": 0.09}}], "included_correction_for_periodic_images_eV": -0.01, "near_atoms_angstrom": {"H286": [0.0, 0.0, 0.0], "O132": [0.61, -0.7, -0.42], "O148": [0.36, 1.48, -1.58], "Al166": [1.84, 0.49, -1.33], "Zr2": [-0.99, 1.91, 0.91], "Al199": [-0.79, -1.61, -1.6], "Hf7": [0.29, -2.09, 1.27], "O246": [-1.36, -2.07, -0.03], "O124": [0.93, 1.71, 1.75], "O259": [-1.97, -0.31, -2.07], "O91": [-0.18, -0.72, 2.82], "Al176": [-1.03, 1.13, -2.54], "O135": [2.89, 0.88, 0.13], "O142": [-2.79, 1.53, -0.12], "O116": [2.2, -1.31, 2.17], "O117": [-2.25, 1.0, 2.34], "O279": [0.09, -1.39, -3.1], "O276": [2.53, -1.09, -2.04], "O147": [1.36, -3.2, -0.09], "O280": [-0.96, 3.65, -0.12], "O275": [3.21, 1.42, -2.28], "Al168": [1.71, -1.67, -3.63], "O109": [-1.16, 3.33, 2.6], "Al156": [2.81, -3.36, -1.37], "O136": [3.86, -2.78, 0.27], "Al174": [-0.82, -2.71, -4.08], "O208": [2.09, -3.36, -3.07], "Al164": [4.31, -1.11, -2.3], "O252": [4.5, -2.87, -2.19], "O249": [2.82, -5.08, -0.84]}}, "change of HSE06's formation energy in a cell of twice the area, eV": -0.07, "higher_forms_without_the_electronic_search": {"HSE06": [{"eV_higher": 0.17, "net_spin_moment_mu_B": 1, "new_bonds_angstrom": {"Zr2–H286": 2.21, "O132–H286": 1.04}, "broken_bonds_angstrom": {"Zr2–O132": 3.22}}], "r²SCAN": [{"eV_higher": 0.19, "net_spin_moment_mu_B": 1, "new_bonds_angstrom": {"Zr2–H286": 2.18, "O132–H286": 1.08}, "broken_bonds_angstrom": {"Zr2–O132": 3.2}}, {"eV_higher": 0.29, "net_spin_moment_mu_B": 1, "new_bonds_angstrom": {"Al174–O279": 1.86, "O246–H286": 1.03}, "broken_bonds_angstrom": {"Zr2–O132": 3.16, "Al156–O276": 2.36, "Al166–O279": 3.05, "Al176–O279": 2.82, "Al203–O246": 3.36}}, {"eV_higher": 0.37, "net_spin_moment_mu_B": 1, "new_bonds_angstrom": {"O142–H286": 0.99}}]}}, {"charge": "−1", "formation_energy_eV": {"HSE06": 4.61, "HISS": 5.29, "r²SCAN": 3.75}, "in_HSE06": {"net_spin_moment_mu_B": 0, "atoms": [{"atom": "H286", "bonds_angstrom": {"Al203": 1.704}, "iao_charge": -0.3}], "new_bonds_angstrom": {"Al203–H286": 1.7}, "largest_move_of_a_host_atom_angstrom": {"within 5 Å": 0.25, "beyond": 0.09}, "localised_orbitals": [{"eV": 1.2, "spin": "both", "filling": 1.0, "share_on_the_near_atoms": 0.89, "largest_shares": {"H286": 0.46, "O272": 0.08, "O134": 0.08, "O269": 0.08}}], "included_correction_for_periodic_images_eV": 0.07, "near_atoms_angstrom": {"O132": [0.4, -0.6, -0.13], "O148": [0.21, 1.6, -1.23], "Al166": [1.67, 0.32, -1.25], "Zr2": [-0.78, 1.86, 0.7], "Al199": [-0.55, -1.48, -1.52], "Hf7": [0.35, -2.07, 1.26], "O124": [0.96, 1.69, 1.73], "O279": [0.59, -0.5, -2.61], "O259": [-1.87, -0.38, -2.08], "O246": [-1.24, -2.55, -0.28], "Al176": [-0.86, 1.03, -2.53], "O91": [-0.09, -0.71, 2.86], "O135": [2.89, 0.81, 0.16], "O142": [-2.71, 1.52, -0.14], "O117": [-2.11, 0.96, 2.23], "O116": [2.27, -1.33, 2.2], "Al203": [-1.37, -4.23, -1.33], "H286": [-2.89, -3.68, -1.88]}}, "change of HSE06's formation energy in a cell of twice the area, eV": -0.02, "higher_forms_without_the_electronic_search": {"r²SCAN": [{"eV_higher": 0.26, "net_spin_moment_mu_B": 0, "new_bonds_angstrom": {"Zr3–H286": 2.07, "Hf7–H286": 1.97, "Hf8–O127": 2.82}}, {"eV_higher": 0.35, "net_spin_moment_mu_B": 0, "new_bonds_angstrom": {"Zr2–H286": 2.03, "Hf7–H286": 2.1, "Al174–O279": 1.91}, "broken_bonds_angstrom": {"Zr2–O132": 3.36, "Al156–O276": 2.36, "Al166–O279": 3.06, "Al176–O279": 2.81}}, {"eV_higher": 0.41, "net_spin_moment_mu_B": 0, "new_bonds_angstrom": {"Zr2–H286": 2.1, "Hf7–H286": 2.16}, "broken_bonds_angstrom": {"Zr2–O132": 3.21}}, {"eV_higher": 0.57, "net_spin_moment_mu_B": 0, "new_bonds_angstrom": {"Zr3–H286": 2.0, "O147–Al203": 1.99, "Al193–H286": 1.8}, "broken_bonds_angstrom": {"O134–Al203": 3.11}}, {"eV_higher": 0.64, "net_spin_moment_mu_B": 0, "new_bonds_angstrom": {"Zr2–H286": 2.07, "Zr5–O132": 2.35, "Hf7–H286": 2.1}, "broken_bonds_angstrom": {"Zr2–O132": 3.37, "Zr5–O98": 3.08, "O132–Al199": 3.31}}]}}], "charges_tried_and_not_held": {"r²SCAN": {"−2": "an electron lay in the stack's own empty states, wholly or in part"}}, "agreement_of_the_functionals": {"formation_energies_of_one_sign": "3 of 3"}, "run_times": ["r²SCAN relaxation in our DFT code, 38 runs (285 to 286 atoms): 179 to 1,643 s each on 16 vCPUs (AMD EPYC, AMD EPYC 9755, Intel Xeon, Intel Xeon 6975P-C).", "search of the defect's forms with the learned potential PET-MAD, 2 runs (286 atoms): 349 to 432 s each on 16 vCPUs (Intel Xeon).", "r²SCAN single point with a search for lower states in our DFT code, 4 runs (285 to 286 atoms): 318 to 376 s each on 16 vCPUs (AMD EPYC).", "r²SCAN rough single points on the proposed forms in our DFT code, 8 runs (286 atoms): 156 to 492 s each on 16 vCPUs (AMD EPYC, AMD EPYC 9755, Intel Xeon).", "relaxations with a learned potential, and not DFT, 6 runs (286 atoms): 9 to 20 s each on one shared H100.", "HSE06 relaxation in our DFT code, 4 runs (285 to 286 atoms): 685 to 1,439 s each on 16 vCPUs (AMD EPYC, Intel Xeon).", "HSE06 single point with a search for lower states in our DFT code (285 atoms): 51 s on one H200.", "HSE06 relaxation in our DFT code, 2 runs (286 atoms): 1,114 to 1,427 s each on 32 vCPUs (AMD EPYC 9755).", "HSE06 single point with a search for lower states in our DFT code, 5 runs (286 atoms): 1,057 to 2,133 s each on 32 vCPUs (AMD EPYC, Intel Xeon).", "HISS single point with a search for lower states in our DFT code, 3 runs (286 atoms): 1,318 to 4,076 s each on 32 vCPUs (Intel Xeon).", "HISS single point with a search for lower states in our DFT code (285 atoms): 72 s on one H200.", "TASK single point with a search for lower states in our DFT code, 4 runs (285 to 286 atoms): 287 to 766 s each on 16 vCPUs (AMD EPYC, Intel Xeon).", "HSE06 relaxation in our DFT code, 4 runs (570 to 571 atoms): 32 to 149 s each on one H100."]}